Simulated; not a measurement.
{"formula": "LiAgRhF6", "space_group": "P-31c", "property": "Bader charges", "method": {"name": "r²SCAN, with Bader's analysis of the density", "program": "our DFT code", "known_error": "In our tests on over 100 crystals, our DFT code's and VASP's mean charges of an element differed by 0.01 e in the median, and by about 0.3 e at most, in perchlorates, where our DFT code's match a calculation with all the electrons."}, "notes": ["A Bader charge is not an oxidation state: in a salt it's usually smaller, and in an alloy it also counts how the atoms share the space.", "Our own script averages the atoms' charges, and gives any maximum of the density on a bond between two like atoms of a non-metal or metalloid to those atoms.", "Electrons between the atoms, as in an electride, count as an atom's unless the density has a maximum there.", "The remaining notes are on the crystal's structure and ground state.", "Without a U, r²SCAN can turn an insulating oxide or halide with moments into a metal.", "r²SCAN can give a metal moments that are too large, or that the real one lacks, and can choose the wrong order."], "caution": "The crystal's structure or ground state is in some doubt; see the notes after the results.", "structure": {"cell": {"a": 5.168, "c": 9.814}, "sites": [["Li", "2c", "1/3", "2/3", 0.25], ["Ag", "2b", 0, 0, 0], ["Rh", "2d", "2/3", "1/3", 0.25], ["F", "12i", 0.0109, 0.3657, 0.6398]], "relaxed_in": "r²SCAN", "starting_structure": "a calculated one from the Alexandria database"}, "values": {"mean_charges_e": {"Li": 0.92, "Ag": 1.09, "Rh": 1.86, "F": -0.64}, "mean_basin_volumes_Å3": {"Li": 2.9, "Ag": 17.0, "Rh": 11.1, "F": 13.7}}, "ground_state": {"method": "r²SCAN", "program": "our DFT code", "energy_above_hull_meV_per_atom": 0, "magnetic_order": "ferromagnetic"}, "notes_on_the_results": {"notes": ["The remaining notes are on the crystal's structure and ground state.", "The Ag and Rh ions lie on a symmetry axis and, by a rough count from the net moment, may have their d level partly filled, and no run started from a Jahn–Teller distortion that alternates from ion to ion. So r²SCAN could have missed a gap that needs such a distortion, or an order of the orbitals or charges.", "The ground state leaves out spin–orbit coupling, which is strong on Rh, and can change or remove the moments, and with them the order and any gap."]}, "run_times": {"this_property": ["Our DFT code, r²SCAN single point with Bader charges (18 atoms, 500 k-points, spin-polarised): 39 s on 16 vCPUs (AMD EPYC)."]}}